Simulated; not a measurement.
{"formula": "Tl2ZrW3O12", "space_group": "C2", "property": "relaxed structure and formation energy", "method": {"name": "r²SCAN", "program": "our DFT code", "known_error": "On oxides and halides in our tests, it missed measured formation enthalpies by 0.07 eV per atom and volumes by 1% on average. Its competing phases and elements may have used any of our builds. Put on one zero, their energies agreed within 0.13 meV per atom in nine of ten, but about one magnetic run in fifty ended in another state."}, "notes": ["A learned potential took the relaxation's first steps, and DFT finished it. No distortion of lower symmetry was looked for, except any that an order of spins or orbitals brings, so the crystal may be unstable against one.", "The values with spin–orbit coupling rest on a further run, with no atom moved. All the others leave it out. In our tests on six compounds, our DFT code and VASP differed by 0.01 eV per atom on average in the coupling's effect on the formation energy.", "The hull is built from a list of measured and predicted phases of these elements, in the same method. Most of those were relaxed by a learned potential and then loosely by DFT, which in a few left the potential's cell as it was.", "In our tests the cohesive energies of 22 transition metals missed by 0.4 eV per atom on average, and a compound carries its elements' errors in proportion.", "Without spin–orbit coupling, which lowers free atoms of Tl, Pb, Bi and Po, the cohesive energy is too high.", "A label such as W1 counts that element's sites, in the structure's order.", "The formation energy is relative to hcp Tl, ω-Zr (lower in r²SCAN than its usual form), bcc W and O₂ molecules.", "Our list of phases has no other structure of this formula, so none was compared.", "In a wide-gap oxide of Ti, V, Nb, Ta, Mo or W, the gap in r²SCAN is typically 0 to 15% below the measured edge of absorption, by our tests."], "values": {"formation_energy_eV_per_atom": -2.36, "energy_above_hull_meV_per_atom": 3, "cohesive_energy_eV_per_atom": 6.13, "band_gap_eV": 3.39, "gap_is_direct": true, "least_direct_gap_eV": 3.39, "density_g_per_cm3": 7.15, "volume_Å3_per_atom": 16.05, "magnetic_order": "none", "formation_energy_with_spin_orbit_eV_per_atom": -2.329, "band_gap_with_spin_orbit_eV": 3.34, "least_direct_gap_with_spin_orbit_eV": 3.35, "dimensions_of_bonding": 3, "is_polar": true, "nearest_neighbours_Å": {"W–O": 1.77, "Zr–O": 2.05, "Tl–O": 2.66}, "neighbours": {"Tl": "4 O at 2.66 to 3.18 Å [TlO₄, all to one side, with angles of 54 to 125°; 2 more O at 3.37 to 3.41 Å]", "Zr": "6 O (2 at 2.05, 2 at 2.09 and 2 at 2.11 Å) [ZrO₆ octahedron]", "W1": "6 O (2 at 1.80, 2 at 1.88 and 2 at 2.13 Å) [WO₆ octahedron, uneven bonds, angles 81 to 100°]", "W2": "6 O at 1.77 to 2.22 Å [WO₆ octahedron, uneven bonds, angles 79 to 100°]", "O1": "1 W at 1.88 Å, 1 Zr at 2.09 Å (W–O–Zr 137°) and 2 Tl at 2.89 and 3.18 Å", "O2 and O6": "2 W (1 at 1.77 to 1.80 and 1 at 2.11 to 2.22 Å) (142 to 150° apart)", "O3": "2 W at 1.81 and 2.13 Å (136° apart) and 1 Tl at 2.85 Å", "O4": "1 W at 1.86 Å and 1 Zr at 2.05 Å (W–O–Zr 152°)", "O5": "1 W at 1.89 Å, 1 Zr at 2.11 Å (W–O–Zr 129°) and 1 Tl at 2.66 Å"}, "shortest_distances_of_other_pairs_Å": {"Zr–W": 3.61, "W–W": 3.65, "Tl–Zr": 3.7, "Tl–W": 3.96}, "lowest_mixture_of_other_formulas": [{"formula": "Tl2W4O13", "space_group": "P1", "share_of_atoms": 0.528, "formation_energy_eV_per_atom": -2.138, "structure_is_by_analogy": true}, {"formula": "Tl2W2O7", "space_group": "P2_1/c", "share_of_atoms": 0.306, "formation_energy_eV_per_atom": -1.999, "structure_is_by_analogy": true}, {"formula": "ZrO2", "space_group": "P2_1/c", "share_of_atoms": 0.167, "formation_energy_eV_per_atom": -3.742, "structure_is_from": "the Materials Project"}], "energy_above_that_mixture_meV_per_atom": 3}, "structure": {"cell": {"a": 12.701, "b": 7.533, "c": 7.375, "beta": 125.04}, "sites": [["Tl", "4c", 0.1443, 0, 0.3878], ["Zr", "2a", 0, 0.6204, 0], ["W", "2b", 0, 0.5829, 0.5], ["W", "4c", 0.249, 0.8331, 0.9837], ["O", "4c", 0.065, 0.633, 0.3322], ["O", "4c", 0.1227, 0.4297, 0.6909], ["O", "4c", 0.1258, 0.795, 0.6928], ["O", "4c", 0.1334, 0.4319, 0.0602], ["O", "4c", 0.1347, 0.8195, 0.0689], ["O", "4c", 0.1883, 0.1148, 0.9394]], "relaxed_in": "r²SCAN", "before_relaxation": {"source": "a guess, made by putting other elements into another crystal's structure, and relaxing or resizing it with learned potentials", "space_group": "C2", "cell": {"a": 12.737, "b": 7.475, "c": 7.366, "beta": 124.6}, "sites": [["Tl", "4c", 0.1568, 0, 0.3973], ["Zr", "2a", 0, 0.6111, 0], ["W", "2b", 0, 0.5685, 0.5], ["W", "4c", 0.2472, 0.8242, 0.9798], ["O", "4c", 0.065, 0.62, 0.3322], ["O", "4c", 0.1221, 0.4162, 0.6897], ["O", "4c", 0.126, 0.7852, 0.692], ["O", "4c", 0.133, 0.4196, 0.0614], ["O", "4c", 0.1355, 0.8091, 0.0709], ["O", "4c", 0.1913, 0.1032, 0.9429]]}}, "notes_on_the_results": {"notes": ["Through its 4 O, Tl shares edges with 1 Zr and 1 W, and corners with 2 Tl (Tl–O–Tl 92°), 1 Zr and 3 W. Through its 6 O, Zr shares edges with 2 Tl, and corners with 2 Tl and 6 W. Through its 6 O, W1 shares edges with 2 Tl, and corners with 2 Tl, 2 Zr and 4 W (W–O–W 136 to 150°). Through its 6 O, W2 shares corners with 2 Tl, 2 Zr and 4 W (W–O–W 136 to 150°).", "No moments survive from a start with parallel spins.", "The band gap is direct, at the zone-boundary point k = (1, 0, 0). The valence bands are as high at the zone-boundary point k = (1, 0, −0.5), to within 0.01 eV. Here k is in the reciprocal axes of the conventional cell."]}, "run_times": {"relaxation_and_ground_state": ["The learned potential PET-MAD, first guess at the structure, which DFT may not use (18 atoms): 12 s on 4 vCPUs (Intel Xeon).", "Our DFT code, r²SCAN single point, 2 runs (18 atoms): 8 s (24 k-points) and 17 s (3×3×3 k-mesh, spin-polarised) on 4 vCPUs (AMD EPYC).", "Our DFT code, r²SCAN relaxation, 2 runs (18 atoms): 12 s (3×3×3 k-mesh, 9 steps) and 12 s (5×5×5 k-mesh, 2 steps) on 16 vCPUs (AMD EPYC).", "Our DFT code, r²SCAN single point with band energies, 2 runs (18 atoms, 3×3×3 k-mesh): 9 s (bands at 39 k-points) and 11 s (bands at 79 k-points) on 16 vCPUs (AMD EPYC).", "Our DFT code, r²SCAN+SOC single point with band energies (18 atoms, 24 k-points, bands at 11 k-points): 17 s on 16 vCPUs (AMD EPYC).", "Together these used 19 vCPU-minutes."]}}